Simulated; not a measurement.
{"formula": "TlCuRuCl6", "space_group": "P2_1", "property": "magnetic ground state among collinear orders", "method": {"name": "r²SCAN+rVV10", "program": "dft", "known_error": "On insulators without a U in our tests, it told rightly whether a magnet has a net moment or is an antiferromagnet in 124 of 135, missed measured ordered moments by 0.4 μB on average, and gave an order to 9 of 22 that really have none. Its competing phases and elements may have used any of our builds. Put on one zero, their energies agreed within 0.13 meV per atom in nine of ten, but about one magnetic run in fifty ended in another state."}, "notes": ["The moments are spins alone, and a site's is that within a sphere whose radius is about 0.4 of its atom's shortest bond. That holds only a third to three quarters of a 4d or 5d ion's spin.", "A label such as Cl1 counts that element's sites, in the structure's order.", "The values with spin–orbit coupling rest on a further run, with no atom moved and the spins started along c. All the others leave it out.", "r²SCAN binds monovalent Cu in halides too weakly against divalent Cu and the metal, by 0.3 to 0.5 eV for each Cu atom in our tests against measurement. So it makes the real CuCl, CuBr and CuI unstable, and halides with less Cu too stable.", "Without a U, the gap in r²SCAN+rVV10 of a compound with moments on an open d shell can be several times too narrow.", "The magnetic orders were compared without spin–orbit coupling, which is strong on Ru, and can change which is lowest."], "caution": "Some of these results are doubtful; see the notes after them.", "structure": {"cell": {"a": 6.63, "b": 10.085, "c": 6.654, "beta": 94.71}, "sites": [["Tl", "2a", 0.2368, 0, 0.0021], ["Cu", "2a", 0.2777, 0.692, 0.5317], ["Ru", "2a", 0.2106, 0.3506, 0.4402], ["Cl", "2a", 0.0212, 0.2343, 0.1884], ["Cl", "2a", 0.0952, 0.8723, 0.4034], ["Cl", "2a", 0.1614, 0.5559, 0.2638], ["Cl", "2a", 0.3222, 0.1751, 0.6379], ["Cl", "2a", 0.3702, 0.4946, 0.6936], ["Cl", "2a", 0.4996, 0.8176, 0.7382]], "relaxed_in": "r²SCAN+rVV10", "starting_structure": "a calculated one from the Alexandria database"}, "values": {"magnetic_order": "ferromagnetic", "kind_of_order_is_decided_in_this_method": true, "net_moment_μB_per_formula_unit": 2.0, "magnetisation_T": 0.11, "site_moments_μB": {"Cu": 0.47, "Ru": 0.83, "Cl1": 0.04, "Cl4": 0.08, "Cl3": 0.08, "Cl5": 0.06, "Cl6": 0.07, "Cl2": 0.08}, "with_spin_orbit": {"sizes_of_spin_moments_μB": {"Cu": 0.47, "Ru": 0.82}, "net_spin_moment_μB_per_formula_unit": 1.99}, "without_it_on_the_same_k_points": {"sizes_of_spin_moments_μB": {"Cu": 0.47, "Ru": 0.83}, "net_spin_moment_μB_per_formula_unit": 2.0}, "list_of_orders_from_another_structure_or_filling": [{"order": "parallel spins", "energy_meV_per_magnetic_atom": 0}, {"order": "spins opposed in none of the Cu–Ru pairs at 3.60 Å, all of the Cu–Cu pairs at 6.67 Å and none of the Cu–Ru pairs at 7.21 Å", "energy_meV_per_magnetic_atom": 9.9}, {"order": "spins opposed in 1/3 of the Cu–Ru pairs at 3.60 Å, none of the Cu–Cu pairs at 6.67 Å and 2/3 of the Cu–Ru pairs at 7.21 Å", "energy_meV_per_magnetic_atom": 16.0}]}, "ground_state": {"method": "r²SCAN+rVV10", "program": "dft", "energy_above_hull_meV_per_atom": 47}, "notes_on_the_results": {"notes": ["By their coarse meshes of k-points, the list's energies can be several meV off.", "The runs in the list of orders had another structure, spin state or filling of the orbitals than the ground state, so their energies don't measure the coupling of its spins.", "The crystal's relaxation began in space group P312 with 9 atoms in the primitive cell, and didn't keep that symmetry.", "This is the lowest state found from 17 collinear starts. The list's distances and energies, per Cu or Ru atom, are from rougher runs with fewer k-points, on one structure from earlier in the search, far from the final one. One opposed order ends in a cell of another shape, which differs from this one by a strain of up to 8%, and lies 46 meV per Cu or Ru atom above this state. That isn't a coupling of the spins. The list leaves out further states, from +22 up.", "Parallel spins gain 68 meV per Cu or Ru atom by a distortion that changes the crystal's symmetry, to which an opposed order led."]}}